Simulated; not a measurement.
{"subject": "A step of wet etching: the Si–Si bond of SiF–Si at a corner of a ten-atom cage cut from silicon and capped with H, as on a (111) face, attacked in water by HF₂⁻, with 3 further water molecules", "context": "The cluster is a free molecule that stands for one site of silicon, with no lattice to hold it. The etchant is met in buffered and dilute HF. Clusters and etchants are crossed systematically, so this needn't be a workable etch, and one step's rate isn't a film's etch rate.", "cluster_smiles": "F[Si:1]12[SiH2][SiH]3[SiH2][SiH]([SiH2][SiH]([SiH2]3)[SiH2:2]1)[SiH2]2", "etchant_smiles": "[F-:3].F", "numbered_atoms": "1 is the centre, 2 leaves it, and 3 or an atom like it attacks. Protons on N, O, S and halogens are free to move, so the names are of the starting forms.", "total_charge": -1, "method": {"search": "A learned potential (OrbMol-v2), with a correction for the solvent that we fitted to DFT, searched at random for the complexes, intermediates and saddles, with protons passing directly or by way of the other molecules. It kept only paths on which the named etchant breaks the named bond, though a water may bind the centre too, and which leave the cluster's other bonds whole. So an attack by another of the molecules, on another bond or on a capping group may be faster. Most of that search ran on a quicker network that we taught to copy the potential, which then refined the lowest. All structures are closed shells, so no path by way of radicals, or of the solid's own electrons and holes, was searched.", "structures_and_vibrations": "B3LYP-D4 in PySCF, in a C-PCM continuum of water with SMD's radii (but at least 2 Å for metals), then converged the lowest candidates, followed each saddle downhill to both its ends by relaxations in short steps, and gave the vibrations, by differences of its forces. Its basis is def2-SVP on H to F, and def2-TZVP on heavier atoms without the main groups' f functions, with diffuse functions on N, chalcogens and halogens. Every structure, vibration and energy here is from DFT or beyond. ", "energies": "Final energies are single points by PySCF, in the def2-TZVPD basis with density fitting, in SMD's continuum of water at 25 °C, with SMD18's radii for Br and I and at least 2 Å for each metal. Elements past Kr have def2's scalar-relativistic core potentials, and there is no other relativity, no spin–orbit coupling and no counterpoise correction. The second continuum is C-PCM, with 1.2 times the van der Waals radii (1.32 Å for H, and at least 2.4 Å for metals) and no surface tensions. The values in a vacuum are on the same structures. There most ions with two or more negative charges don't bind their last electrons, which only the basis holds in. CCSD(T) is a composite estimate of its basis limit in a vacuum, with ωB97M-V's solvation energy added: Hartree–Fock in quadruple zeta, MP2's correlation extrapolated from triple and quadruple zeta (both by PySCF), and Psi4's DLPNO-CCSD(T) less its local MP2 in triple zeta, with its normal cut-offs, but for a tight one on pairs and looser ones on triples. The bases are jun-cc-pV(n+d)Z for H, B to F and Al to Cl, cc-pwCVnZ for the d block, and aug-cc-pwCVnZ less its highest diffuse shell for the heavier p block, with core potentials from Cu on. The d block's outer cores and the heavier p block's d shells are correlated, and other cores are frozen. On 14 small reactions of ours, the local approximation was 0.014 eV (0.6% of their mean size) from canonical CCSD(T) on average, and at most 0.04 eV (3%), and bound every complex a little too weakly.", "charges_and_bond_orders": "Charges, Wiberg's bond orders (both in intrinsic atomic orbitals) and frontier levels are ωB97M-V's in SMD. Atoms are numbered by their lines in that point's own structure, and angles are in degrees.", "free_energies": "A free energy adds to each method's energy the zero-point and thermal terms of a rigid rotor and harmonic oscillator, with Grimme's free-rotor entropy for soft modes, at 1 mol/L. Each state is the lowest arrangement that was found for it, with no symmetry number or entropy of conformers, so values are for one bond. Changes of conformer and of hydrogen bonds, the moves of protons away from an intermediate's centre or within the reactants' and products' complexes, and a metal's uptake of water are all taken to be fast.", "barriers_and_rates": "The barrier is the largest rise in free energy along the path, from the separate reactants, their complex, or any intermediate that is reached before that rise's top. B3LYP-D4, with estimated thermal terms, judges which minima off the path are so reached. But where such a minimum seemed deep enough to raise the barrier, and its way in lay within about 30 kJ/mol of that top, ωB97M-V at 25 °C settles it for all methods. Every method's barrier is along the path that is lowest by ωB97M-V, which needn't be its own lowest. Rates are Eyring's, with no tunnelling or recrossing. The continuum is that of pure water at 25 °C at every temperature, which is a rough stand-in for a hot or concentrated bath, and its own entropy is counted in the energy. Bringing molecules together costs a gas's entropy here, so a barrier from the separate reactants probably grows too fast with temperature, by roughly 15 kJ/mol in 100 K, and these rates give no reliable activation energy."}, "known_errors": "These calculations missed their check against measurements, in every method. On 31 measured rates of molecules in water, ωB97M-V's barriers are 13 kJ/mol (17%) off on average, which is over a hundredfold in rate. It orders 49 of 53 clearly different pairs of molecules' rates rightly, but its differences are about as far off as the measured ones are large. Against 19 etch rates of Si, Ge and their compounds, each taken as one site's barrier, it's 27 kJ/mol (30%) off, and orders only 16 of 21 clear pairs rightly, so it doesn't predict selectivities. Its 22 activation energies are 30 kJ/mol (51%) too low on average. No molecule tested an oxidation, fluoride's attack on Si, or any bond of Si or Ge but Si–O, and nothing tested HfO₂, ZrO₂, a low-k film or any III–V compound but AlN. For Si–Si and Si–H bonds, ωB97M-V's barriers are 4 kJ/mol (5%) off on average against five etch rates of silicon, in baths with no oxidant. In our own tests, three new searches in place of the one, with an earlier and less thorough way of following them up, moved 102 barriers by 4 kJ/mol (6%) on average, 13 of them by over 10, and by at most 26. Converging and vibrating the structures again in a triple-zeta basis on every atom moved 21 smaller cases' barriers by 1.2 kJ/mol (1.4%) on average, and by at most 4. The forces leave out the grid's response. Adding it, on a finer grid, moved 34 structures' free energies by 0.3 kJ/mol on average (0.4% of a typical barrier), and by at most 3.", "separate_reactants": {"about": "The zero of every level is the cluster alone at 1 mol/L, and the etchant together with its waters at 1 mol/L, each in the continuum. The etchant's waters are arranged as in a further search, for forms with fewer hydrogen bonds, whose softer vibrations lower the free energy. ", "cluster": {"centre": "Si2", "centre's_charge": 0.58, "centre's_neighbours": [{"atoms": "Si2–Si10", "group": "SiH₂(Si), which leaves", "length_ang": 2.349, "bond_order": 0.96, "charge": 0.2}, {"atoms": "Si2–F1", "group": "F", "length_ang": 1.654, "bond_order": 0.59, "charge": -0.59, "hydrogen_bonds_accepted": 0, "angle_from_the_leaving_atom": 108}, {"atoms": "Si2–Si3", "group": "SiH₂(Si)", "length_ang": 2.35, "bond_order": 0.96, "charge": 0.2, "angle_from_the_leaving_atom": 110}, {"atoms": "Si2–Si11", "group": "SiH₂(Si)", "length_ang": 2.35, "bond_order": 0.96, "charge": 0.2, "angle_from_the_leaving_atom": 110}], "highest_filled_eV": -9.364, "lowest_empty_eV": -0.008}, "etchant_with_its_waters": {"molecules": "HF₂⁻ + 3 H₂O", "highest_filled_eV": -11.33, "imaginary_modes_counted_as_real_per_cm": ["52i"]}}, "mechanism": "associative: the centre takes a new group, and the bond breaks afterwards", "lowest_path_found": [{"point": "the reactants' complex", "molecules": "Si₁₀H₁₅F + HF₂⁻ + 3 H₂O", "free_energy_at_25_C_kJ_per_mol": {"ωB97M-V": 39.9, "PBE0-D3(BJ)": 36.1, "r²SCAN-D4": 35.5, "LC-ωPBE-D3(BJ)": 41.1, "ωB97M-V in C-PCM": 41.2}, "energy_without_thermal_terms_by_ωB97M-V_kJ_per_mol": -25.0, "centre": "Si2", "centre's_charge": 0.56, "centre's_neighbours": [{"atoms": "Si2–Si10", "group": "SiH₂(Si), which leaves", "length_ang": 2.349, "bond_order": 0.96, "charge": 0.2}, {"atoms": "Si2–F1", "group": "F", "length_ang": 1.664, "bond_order": 0.58, "charge": -0.57, "hydrogen_bonds_accepted": 1, "angle_from_the_leaving_atom": 109}, {"atoms": "Si2–Si3", "group": "SiH₂(Si)", "length_ang": 2.349, "bond_order": 0.96, "charge": 0.21, "angle_from_the_leaving_atom": 110}, {"atoms": "Si2–Si11", "group": "SiH₂(Si)", "length_ang": 2.349, "bond_order": 0.97, "charge": 0.22, "angle_from_the_leaving_atom": 111}], "imaginary_modes_counted_as_real_per_cm": ["5i"]}, {"point": "saddle 1", "what": "Between the two ends of its descents, Si2–F12 forms.", "unstable_mode_per_cm": "95i", "that_mode_mostly_changes": ["Si2–F12"], "free_energy_at_25_C_kJ_per_mol": {"ωB97M-V": 51.8, "PBE0-D3(BJ)": 59.1, "r²SCAN-D4": 49.1, "LC-ωPBE-D3(BJ)": 62.9, "ωB97M-V in C-PCM": 56.1}, "energy_without_thermal_terms_by_ωB97M-V_kJ_per_mol": -17.6, "centre": "Si2", "centre's_charge": 0.71, "centre's_neighbours": [{"atoms": "Si2–Si10", "group": "SiH₂(Si), which leaves", "length_ang": 2.349, "bond_order": 0.95, "charge": 0.2}, {"atoms": "Si2–F1", "group": "F", "length_ang": 1.662, "bond_order": 0.57, "charge": -0.59, "hydrogen_bonds_accepted": 0, "angle_from_the_leaving_atom": 118}, {"atoms": "Si2–Si3", "group": "SiH₂(Si)", "length_ang": 2.349, "bond_order": 0.95, "charge": 0.2, "angle_from_the_leaving_atom": 120}, {"atoms": "Si2–Si11", "group": "SiH₂(Si)", "length_ang": 2.415, "bond_order": 0.86, "charge": 0.11, "angle_from_the_leaving_atom": 99}, {"atoms": "Si2–F12", "group": "F", "length_ang": 2.149, "bond_order": 0.2, "charge": -0.61, "hydrogen_bonds_accepted": 3, "angle_from_the_leaving_atom": 85}], "other_imaginary_modes_counted_as_real_per_cm": ["62i"]}, {"point": "intermediate 1", "what": "an adduct", "molecules": "Si₁₀H₁₅F₂⁻ + HF + 3 H₂O", "free_energy_at_25_C_kJ_per_mol": {"ωB97M-V": 42.1, "PBE0-D3(BJ)": 46.4, "r²SCAN-D4": 39.0, "LC-ωPBE-D3(BJ)": 55.3, "ωB97M-V in C-PCM": 39.3}, "energy_without_thermal_terms_by_ωB97M-V_kJ_per_mol": -33.8, "centre": "Si2", "centre's_charge": 0.82, "centre's_neighbours": [{"atoms": "Si2–Si10", "group": "SiH₂(Si), which leaves", "length_ang": 2.357, "bond_order": 0.93, "charge": 0.16}, {"atoms": "Si2–F1", "group": "F", "length_ang": 1.855, "bond_order": 0.34, "charge": -0.61, "hydrogen_bonds_accepted": 2, "angle_from_the_leaving_atom": 90}, {"atoms": "Si2–Si3", "group": "SiH₂(Si)", "length_ang": 2.358, "bond_order": 0.93, "charge": 0.17, "angle_from_the_leaving_atom": 122}, {"atoms": "Si2–Si11", "group": "SiH₂(Si)", "length_ang": 2.47, "bond_order": 0.79, "charge": 0.06, "angle_from_the_leaving_atom": 94}, {"atoms": "Si2–F13", "group": "F", "length_ang": 1.678, "bond_order": 0.55, "charge": -0.6, "hydrogen_bonds_accepted": 0, "angle_from_the_leaving_atom": 118}]}, {"point": "held point 1", "what": "No lower saddle was found for this part, in which Si2–Si10 breaks. In its place this is the structure relaxed with Si2–Si10 held apart, from which DFT falls to the bonded side when it's let go.", "force_left_on_that_bond_eV_per_ang": 0.12, "free_energy_at_25_C_kJ_per_mol": {"ωB97M-V": 82.2, "PBE0-D3(BJ)": 92.7, "r²SCAN-D4": 87.1, "LC-ωPBE-D3(BJ)": 112.2, "ωB97M-V in C-PCM": 79.3}, "energy_without_thermal_terms_by_ωB97M-V_kJ_per_mol": 16.4, "centre": "Si2", "centre's_charge": 1.16, "centre's_neighbours": [{"atoms": "Si2–Si10", "group": "SiH₂(Si), which leaves", "length_ang": 4.216, "bond_order": 0.03, "charge": -0.34}, {"atoms": "Si2–F1", "group": "F", "length_ang": 1.638, "bond_order": 0.61, "charge": -0.59, "hydrogen_bonds_accepted": 0, "angle_from_the_leaving_atom": 168}, {"atoms": "Si2–Si3", "group": "SiH₂(Si)", "length_ang": 2.356, "bond_order": 0.94, "charge": 0.17, "angle_from_the_leaving_atom": 70}, {"atoms": "Si2–Si11", "group": "SiH₂(Si)", "length_ang": 2.357, "bond_order": 0.94, "charge": 0.17, "angle_from_the_leaving_atom": 72}, {"atoms": "Si2–F12", "group": "F", "length_ang": 1.639, "bond_order": 0.61, "charge": -0.57, "hydrogen_bonds_accepted": 1, "angle_from_the_leaving_atom": 90}]}, {"point": "intermediate 2", "what": "an intermediate with the bond broken and a new group on the centre", "molecules": "Si₁₀H₁₅F₂⁻ + HF + 3 H₂O", "free_energy_at_25_C_kJ_per_mol": {"ωB97M-V": 68.8, "PBE0-D3(BJ)": 77.0, "r²SCAN-D4": 70.1, "LC-ωPBE-D3(BJ)": 96.9, "ωB97M-V in C-PCM": 68.1}, "energy_without_thermal_terms_by_ωB97M-V_kJ_per_mol": 3.4, "centre": "Si2", "centre's_charge": 1.15, "centre's_neighbours": [{"atoms": "Si2–Si10", "group": "SiH₂(Si), which leaves", "length_ang": 3.774, "bond_order": 0.04, "charge": -0.25}, {"atoms": "Si2–F1", "group": "F", "length_ang": 1.636, "bond_order": 0.61, "charge": -0.59, "hydrogen_bonds_accepted": 0, "angle_from_the_leaving_atom": 75}, {"atoms": "Si2–Si3", "group": "SiH₂(Si)", "length_ang": 2.356, "bond_order": 0.93, "charge": 0.17, "angle_from_the_leaving_atom": 76}, {"atoms": "Si2–Si11", "group": "SiH₂(Si)", "length_ang": 2.357, "bond_order": 0.94, "charge": 0.18, "angle_from_the_leaving_atom": 80}, {"atoms": "Si2–F12", "group": "F", "length_ang": 1.648, "bond_order": 0.59, "charge": -0.6, "hydrogen_bonds_accepted": 0, "angle_from_the_leaving_atom": 175}]}, {"point": "saddle 2", "what": "Between the two ends of its descents, H36 moves from F13 to O16 and H37 moves from O16 to Si10.", "unstable_mode_per_cm": "913i", "that_mode_mostly_changes": ["O16–H37", "Si10–H37"], "free_energy_at_25_C_kJ_per_mol": {"ωB97M-V": 93.9, "PBE0-D3(BJ)": 96.0, "r²SCAN-D4": 81.0, "LC-ωPBE-D3(BJ)": 113.7, "ωB97M-V in C-PCM": 92.8}, "energy_without_thermal_terms_by_ωB97M-V_kJ_per_mol": 31.9, "centre": "Si2", "centre's_charge": 1.15, "centre's_neighbours": [{"atoms": "Si2–Si10", "group": "SiH₂(Si), which leaves", "length_ang": 3.868, "bond_order": 0.03, "charge": -0.04}, {"atoms": "Si2–F1", "group": "F", "length_ang": 1.641, "bond_order": 0.6, "charge": -0.59, "hydrogen_bonds_accepted": 0, "angle_from_the_leaving_atom": 176}, {"atoms": "Si2–Si3", "group": "SiH₂(Si)", "length_ang": 2.359, "bond_order": 0.94, "charge": 0.18, "angle_from_the_leaving_atom": 76}, {"atoms": "Si2–Si11", "group": "SiH₂(Si)", "length_ang": 2.36, "bond_order": 0.94, "charge": 0.18, "angle_from_the_leaving_atom": 77}, {"atoms": "Si2–F12", "group": "F", "length_ang": 1.641, "bond_order": 0.6, "charge": -0.57, "hydrogen_bonds_accepted": 1, "angle_from_the_leaving_atom": 76}], "other_changing_bonds": [{"atoms": "Si10–H37", "length_ang": 1.866, "bond_order": 0.52}, {"atoms": "F13–H36", "length_ang": 1.37, "bond_order": 0.24}, {"atoms": "O16–H36", "length_ang": 1.06, "bond_order": 0.6}, {"atoms": "O16–H37", "length_ang": 1.23, "bond_order": 0.41}]}, {"point": "the products' complex", "molecules": "Si₁₀H₁₆F₃⁻ + 3 H₂O", "free_energy_at_25_C_kJ_per_mol": {"ωB97M-V": -80.8, "PBE0-D3(BJ)": -42.2, "r²SCAN-D4": -66.6, "LC-ωPBE-D3(BJ)": -53.7, "ωB97M-V in C-PCM": -79.3}, "energy_without_thermal_terms_by_ωB97M-V_kJ_per_mol": -148.7, "centre": "Si2", "centre's_charge": 1.24, "centre's_neighbours": [{"atoms": "Si2–Si10", "group": "SiH₃(Si), which leaves", "length_ang": 4.722, "bond_order": 0, "charge": 0.4}, {"atoms": "Si2–F1", "group": "F", "length_ang": 1.66, "bond_order": 0.59, "charge": -0.6, "hydrogen_bonds_accepted": 0}, {"atoms": "Si2–Si3", "group": "SiH₂(Si)", "length_ang": 2.353, "bond_order": 0.91, "charge": 0.14}, {"atoms": "Si2–Si11", "group": "SiH₂(Si)", "length_ang": 2.354, "bond_order": 0.91, "charge": 0.14}, {"atoms": "Si2–F12", "group": "F", "length_ang": 1.841, "bond_order": 0.37, "charge": -0.61, "hydrogen_bonds_accepted": 2}, {"atoms": "Si2–F13", "group": "F", "length_ang": 1.719, "bond_order": 0.48, "charge": -0.65, "hydrogen_bonds_accepted": 0}]}], "barrier": {"at_25_C_kJ_per_mol": {"ωB97M-V": 93.9, "PBE0-D3(BJ)": 96.0, "r²SCAN-D4": 87.1, "LC-ωPBE-D3(BJ)": 113.7, "ωB97M-V in C-PCM": 92.8}, "range_over_the_methods_kJ_per_mol": 26.6, "that_range_as_percent_of_ωB97M-V's_barrier": 28, "by_ωB97M-V_it_runs": "from the separate reactants to saddle 2", "its_parts_by_ωB97M-V_kJ_per_mol": {"energy_in_a_vacuum": -28.8, "the_continuum": 60.7, "zero_point_energy": -1.8, "thermal_enthalpy": -5.2, "minus_T_times_entropy": 69.1}, "the_same_rise_by_the_structures'_B3LYP-D4_kJ_per_mol": 106.9}, "rates": [{"celsius": 25, "barrier_by_ωB97M-V_kJ_per_mol": 93.9, "log10_of_the_rate_per_second_with_1_mol_per_L_of_etchant": {"ωB97M-V": -3.7, "PBE0-D3(BJ)": -4.0, "r²SCAN-D4": -2.5, "LC-ωPBE-D3(BJ)": -7.1, "ωB97M-V in C-PCM": -3.5}, "log10_of_the_dilute_rate_constant_from_the_separate_reactants_by_ωB97M-V_L_per_mol_s": -3.7}, {"celsius": 80, "barrier_by_ωB97M-V_kJ_per_mol": 106.4, "log10_of_the_rate_per_second_with_1_mol_per_L_of_etchant": {"ωB97M-V": -2.9, "PBE0-D3(BJ)": -3.2, "r²SCAN-D4": -1.7, "LC-ωPBE-D3(BJ)": -5.8, "ωB97M-V in C-PCM": -2.7}}], "net_reaction": {"about": "That bond's reaction with the neutral reagent, between separate molecules in the continuum with no explicit water, each at 1 mol/L but for water, which is pure. Against eight measured equilibria, ωB97M-V's net reactions are 28 kJ/mol (109%) too favourable for the four in which HF replaces a borate's OH, and 6 (47%) off on average for the rest. Against the NBS tables (Wagman et al., J. Phys. Chem. Ref. Data 11, Suppl. 2, 1982), ωB97M-V in SMD hydrates a lone HF 14 kJ/mol (43%) too weakly, and a water 4 kJ/mol (16%) too strongly, which by itself makes the side with HF too high.", "smiles": "F + F[Si]12[SiH2][SiH]3[SiH2][SiH]([SiH2][SiH]([SiH2]3)[SiH2]1)[SiH2]2 >> F[Si]1(F)[SiH2][SiH]2[SiH2][SiH]([SiH3])[SiH2][SiH]([SiH2]2)[SiH2]1", "free_energy_at_25_C_kJ_per_mol": {"ωB97M-V": -88.4, "PBE0-D3(BJ)": -65.6, "r²SCAN-D4": -85.0, "LC-ωPBE-D3(BJ)": -69.6, "CCSD(T)": -80.1, "ωB97M-V in C-PCM": -88.0}, "energy_without_thermal_terms_by_ωB97M-V_kJ_per_mol": -114.7}, "starts_in_the_search": 9007, "series": ["A bond at a corner of a ten-atom cage cut from silicon and capped with H, as on a (111) face, in which what changes is the centre's groups", "Si–Si bonds of a centre with F in cages cut from silicon, in which what changes is the site", "SiF–Si at a corner of a ten-atom cage cut from silicon and capped with H, as on a (111) face with each etchant"], "structures_ang": {"the separate cluster": ["F 1.876 -2.134 2.765", "Si 1.092 -1.247 1.609", "Si -1.159 -1.917 1.536", "Si -2.263 -0.641 -0.101", "Si -1.252 -1.003 -2.188", "Si 1.004 -0.361 -2.099", "Si 1.149 1.914 -1.541", "Si 0.135 2.288 0.543", "Si -2.117 1.635 0.453", "Si 1.247 1.026 2.183", "Si 2.115 -1.638 -0.469", "H -1.791 -1.705 2.868", "H -1.241 -3.365 1.202", "H -3.694 -1.060 -0.152", "H -1.957 -0.202 -3.227", "H -1.356 -2.441 -2.560", "H 1.651 -0.600 -3.421", "H 0.465 2.729 -2.583", "H 2.577 2.332 -1.489", "H 0.230 3.733 0.900", "H -2.766 1.877 1.772", "H -2.832 2.444 -0.571", "H 0.624 1.248 3.517", "H 2.680 1.425 2.260", "H 2.031 -3.086 -0.804", "H 3.552 -1.252 -0.402"], "the reactants' complex": ["F -0.649 -2.855 -0.489", "Si -0.540 -1.245 -0.894", "Si 1.596 -0.852 -1.790", "Si 1.742 1.419 -2.373", "Si 0.092 1.920 -3.966", "Si -2.035 1.498 -3.069", "Si -2.355 2.818 -1.155", "Si -0.714 2.308 0.443", "Si 1.411 2.733 -0.457", "Si -0.863 0.041 1.044", "Si -2.199 -0.773 -2.488", "F 0.128 -0.649 5.167", "F 2.237 -0.550 4.295", "O -1.346 -2.637 4.002", "O 2.640 -2.225 2.295", "O 0.365 -3.751 2.084", "H 1.807 -1.714 -2.985", "H 2.630 -1.191 -0.774", "H 3.094 1.684 -2.944", "H 0.194 3.353 -4.354", "H 0.300 1.092 -5.186", "H -3.083 1.812 -4.083", "H -3.710 2.569 -0.590", "H -2.263 4.258 -1.524", "H -0.921 3.143 1.662", "H 2.460 2.424 0.554", "H 1.523 4.174 -0.817", "H -2.201 -0.255 1.624", "H 0.181 -0.288 2.046", "H -3.541 -1.067 -1.915", "H -1.998 -1.631 -3.687", "H 2.750 -1.695 1.491", "H -0.820 -1.918 4.411", "H -0.003 -3.563 1.204", "H 2.495 -1.567 3.022", "H -0.751 -3.025 3.320", "H 1.187 -3.201 2.134", "H 1.158 -0.595 4.741"], "saddle 1": ["F 1.630 1.660 -2.013", "Si 0.936 0.706 -0.842", "Si 0.676 1.625 1.304", "Si 0.282 -0.067 2.890", "Si 2.250 -1.302 3.196", "Si 2.860 -2.239 1.138", "Si 1.183 -3.772 0.562", "Si -0.806 -2.586 0.195", "Si -1.435 -1.497 2.176", "Si -0.449 -1.052 -1.553", "Si 2.973 -0.542 -0.486", "F -0.724 1.975 -1.347", "F -4.220 1.595 -2.908", "O -3.155 1.595 -0.208", "O -1.943 2.018 -3.629", "O -0.235 4.603 -1.136", "H -0.409 2.637 1.412", "H 1.951 2.304 1.682", "H -0.117 0.575 4.178", "H 3.325 -0.399 3.699", "H 2.040 -2.366 4.219", "H 4.165 -2.953 1.277", "H 1.552 -4.511 -0.679", "H 0.996 -4.776 1.647", "H -1.888 -3.529 -0.215", "H -1.700 -2.516 3.232", "H -2.694 -0.729 1.968", "H 0.260 -1.786 -2.642", "H -1.765 -0.627 -2.097", "H 3.430 -1.192 -1.753", "H 4.092 0.364 -0.077", "H -3.274 1.755 -3.241", "H -2.245 1.731 -0.552", "H -3.695 1.551 -1.016", "H -1.610 1.297 -4.187", "H -1.404 1.983 -2.789", "H -0.417 3.637 -1.191", "H -0.418 4.831 -0.213"], "intermediate 1": ["F -1.493 -1.959 0.687", "Si -1.559 -0.353 -0.239", "Si -0.599 -1.439 -2.098", "Si 1.440 -0.460 -2.746", "Si 0.989 1.559 -3.848", "Si -0.195 2.937 -2.368", "Si 1.321 3.481 -0.667", "Si 1.779 1.524 0.537", "Si 2.782 -0.066 -0.864", "Si -0.233 0.679 1.414", "Si -2.014 1.749 -1.455", "F -3.112 -0.127 4.111", "F -3.213 -0.456 0.024", "O -2.284 -2.238 3.241", "O 0.222 -2.935 4.069", "O 0.854 -3.164 1.403", "H -1.528 -1.324 -3.262", "H -0.359 -2.898 -1.894", "H 2.154 -1.395 -3.666", "H 2.255 2.210 -4.290", "H 0.185 1.273 -5.071", "H -0.610 4.185 -3.080", "H 2.576 4.058 -1.230", "H 0.742 4.495 0.260", "H 2.707 1.826 1.669", "H 2.975 -1.341 -0.112", "H 4.133 0.402 -1.287", "H 0.112 -0.202 2.566", "H -0.986 1.839 1.978", "H -2.731 2.744 -0.591", "H -2.948 1.526 -2.608", "H 0.043 -2.731 1.060", "H -2.751 -0.999 3.746", "H -1.405 -2.474 3.640", "H 0.685 -2.176 4.455", "H 0.569 -3.005 3.145", "H 1.585 -2.609 1.088", "H -2.086 -2.136 2.282"], "held point 1": ["F -1.441 -1.077 -3.804", "Si -0.704 -0.159 -2.664", "Si 1.586 -0.670 -2.877", "Si 2.114 -2.588 -1.615", "Si 0.147 -3.734 -1.044", "Si -1.131 -2.435 0.435", "Si 0.137 -1.821 2.311", "Si 2.042 -0.592 1.710", "Si 3.288 -2.028 0.337", "Si 1.456 1.415 0.597", "Si -1.948 -0.541 -0.699", "F -0.985 1.359 -3.212", "F -3.158 5.693 1.571", "O -1.448 2.039 2.861", "O -2.694 3.429 0.853", "O -0.762 3.385 -1.059", "H 2.432 0.497 -2.528", "H 1.783 -0.974 -4.324", "H 2.947 -3.466 -2.488", "H -0.645 -4.046 -2.267", "H 0.504 -5.026 -0.393", "H -2.322 -3.229 0.864", "H -0.757 -1.019 3.200", "H 0.470 -3.070 3.058", "H 2.847 -0.487 2.974", "H 3.643 -3.305 1.024", "H 4.575 -1.391 -0.072", "H 1.093 2.144 1.898", "H 2.878 1.956 0.507", "H -3.332 -0.828 -1.179", "H -1.995 0.663 0.159", "H -2.950 4.743 1.273", "H -0.516 2.028 2.566", "H -1.692 1.102 2.921", "H -2.025 3.415 0.120", "H -2.285 2.899 1.584", "H -1.034 2.993 -1.905", "H -0.119 2.725 -0.691"], "intermediate 2": ["F -0.901 0.470 -3.291", "Si -0.264 -0.829 -2.529", "Si -1.351 -1.153 -0.464", "Si 0.072 -1.999 1.205", "Si 1.850 -3.173 0.224", "Si 3.231 -1.688 -0.956", "Si 3.973 0.027 0.466", "Si 2.140 1.249 1.264", "Si 0.889 -0.259 2.552", "Si 0.787 2.148 -0.461", "Si 2.071 -0.893 -2.842", "F -0.836 -2.042 -3.487", "F -3.807 2.419 -1.241", "O -3.024 1.641 2.395", "O -4.868 0.638 0.588", "O -2.241 3.253 0.354", "H -1.960 0.130 -0.040", "H -2.457 -2.127 -0.701", "H -0.739 -2.946 2.028", "H 2.642 -3.854 1.286", "H 1.324 -4.226 -0.692", "H 4.405 -2.452 -1.477", "H 4.885 0.908 -0.323", "H 4.814 -0.613 1.524", "H 2.673 2.274 2.219", "H 1.674 -0.867 3.668", "H -0.289 0.414 3.178", "H 0.619 0.763 -1.104", "H 1.927 2.595 -1.364", "H 2.548 0.446 -3.270", "H 2.321 -1.840 -3.970", "H -4.706 -0.275 0.307", "H -2.331 0.992 2.594", "H -3.677 1.163 1.829", "H -4.557 1.192 -0.160", "H -3.093 2.800 -0.563", "H -1.304 3.001 0.089", "H -2.439 2.709 1.165"], "saddle 2": ["F -0.800 -2.194 -3.227", "Si -0.419 -1.025 -2.140", "Si -1.270 -1.805 -0.083", "Si 0.411 -2.554 1.383", "Si 2.303 -3.213 0.165", "Si 3.281 -1.343 -0.860", "Si 3.805 0.276 0.760", "Si 1.866 0.994 1.860", "Si 0.956 -0.879 2.937", "Si 0.324 1.877 0.306", "Si 1.854 -0.542 -2.551", "F -1.355 0.210 -2.680", "F -3.081 3.938 -1.202", "O -3.839 1.507 -1.723", "O -4.209 1.159 0.973", "O -2.389 3.192 1.002", "H -2.073 -0.725 0.543", "H -2.186 -2.937 -0.403", "H -0.144 -3.738 2.103", "H 3.288 -3.851 1.082", "H 1.916 -4.219 -0.864", "H 4.536 -1.776 -1.544", "H 4.465 1.425 0.075", "H 4.817 -0.327 1.677", "H 2.262 1.977 2.915", "H 1.909 -1.459 3.928", "H -0.285 -0.517 3.680", "H 0.171 0.608 -0.516", "H 1.238 2.660 -0.606", "H 2.012 0.917 -2.781", "H 2.195 -1.247 -3.820", "H -3.855 0.306 1.266", "H -3.540 2.454 -1.600", "H -3.050 1.033 -2.032", "H -4.115 1.152 -0.015", "H -2.682 3.568 0.056", "H -1.301 2.661 0.782", "H -3.015 2.435 1.156"], "the products' complex": ["F -2.293 -1.625 2.657", "Si -1.079 -0.712 1.989", "Si -1.587 1.483 1.312", "Si -0.634 1.995 -0.784", "Si 0.062 0.105 -1.987", "Si 1.657 -1.109 -0.764", "Si 3.549 0.272 -0.604", "Si 3.081 2.335 0.414", "Si 1.243 3.393 -0.594", "Si 2.686 2.047 2.704", "Si 0.899 -1.818 1.354", "F -1.756 -1.236 0.358", "F -0.537 -0.279 3.561", "O -3.993 -0.537 -1.154", "O -1.593 -3.449 -1.216", "O -3.637 -2.721 -2.914", "H -3.065 1.604 1.139", "H -1.183 2.526 2.298", "H -1.636 2.741 -1.605", "H -1.079 -0.738 -2.423", "H 0.737 0.594 -3.227", "H 2.064 -2.303 -1.564", "H 4.070 0.534 -1.977", "H 4.632 -0.411 0.158", "H 4.276 3.219 0.271", "H 0.903 4.619 0.185", "H 1.649 3.836 -1.959", "H 2.495 3.363 3.371", "H 1.464 1.235 2.913", "H 2.010 -1.674 2.338", "H 0.618 -3.279 1.234", "H -1.754 -4.234 -0.672", "H -3.956 -1.261 -1.816", "H -3.231 -0.724 -0.572", "H -4.357 -3.366 -2.851", "H -1.635 -2.693 -0.592", "H -2.920 -3.082 -2.337", "H 3.829 1.352 3.355"]}, "run_times": ["search by a learned potential (OrbMol-v2) plus a model of solvation (38 atoms): 814 s on 32 vCPUs (Intel Xeon).", "convergence of saddles, with the descents to their ends, by B3LYP-D4 in C-PCM water, in PySCF, 3 runs (38 atoms): 1,282 to 2,751 s each on 32 vCPUs (AMD EPYC).", "relaxation of the lowest candidates by B3LYP-D4 in C-PCM water, in PySCF, 5 runs (38 atoms): 130 to 1,564 s each on 32 vCPUs (AMD EPYC, Intel Xeon).", "vibrations by B3LYP-D4 in C-PCM water, in PySCF, 16 runs (26 to 38 atoms): 731 to 2,790 s each on 32 vCPUs (AMD EPYC, Intel Xeon).", "search by a learned potential (OrbMol-v2) plus a model of solvation, 3 runs (12 to 28 atoms): 38 to 333 s each on 16 vCPUs (AMD EPYC).", "relaxation of the lowest candidates by B3LYP-D4 in C-PCM water, in PySCF, 2 runs (26 to 28 atoms): 123 to 742 s each on 16 vCPUs (AMD EPYC).", "relaxation of the lowest candidates by B3LYP-D4 in C-PCM water, in PySCF, 2 runs (2 to 12 atoms): 12 to 105 s each on 4 vCPUs (AMD EPYC).", "vibrations by B3LYP-D4 in C-PCM water, in PySCF, 2 runs (2 to 12 atoms): 7 to 189 s each on 4 vCPUs (AMD EPYC).", "search by a learned potential (OrbMol-v2) plus a model of solvation (2 atoms): 11 s on 4 vCPUs (AMD EPYC).", "def2-TZVPD single points in PySCF, in four functionals in SMD water, and in ωB97M-V also in C-PCM and a vacuum, 7 runs (38 atoms): 869 to 1,350 s each on 16 vCPUs (AMD EPYC, Intel Xeon).", "def2-TZVPD single points in PySCF, in four functionals in SMD water, and in ωB97M-V also in C-PCM and a vacuum, 2 runs (26 to 28 atoms): 487 to 640 s each on 8 vCPUs (AMD EPYC, Intel Xeon).", "def2-TZVPD single points in PySCF, in four functionals in SMD water, and in ωB97M-V also in C-PCM and a vacuum, 2 runs (2 to 12 atoms): 11 to 116 s each on 4 vCPUs (AMD EPYC, Intel Xeon)."]}